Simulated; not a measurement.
{"material": "amorphous SiO₂/largely crystalline HfO₂ with an oxide layer of 75% Dy and 25% La", "family": "dipole layers between amorphous silica and largely crystalline hafnia", "design": {"dopant": "La", "codopant": "Dy", "share": 75}, "added_cations_1e14_per_cm2": {"Dy": 5.44, "La": 1.81}, "method": "Learned potentials made this structure. NEP89 quenched the two films, and PET-MAD relaxed them, and then, with every mass set to 25 u, melted the middle of the stack at 5000 K, held it at 3200 K for 4.5 ps, cooled it to 1400 K in 9 ps and then to 100 K, and relaxed it. r²SCAN in our DFT code at 500 eV (PAW, Γ point, dipole correction) then relaxed it for up to 12 steps, towards 0.12 eV/Å. Atoms tagged 0 stayed where the potentials put them, and those tagged 2 moved as one body. The undoped stacks' and crystalline oxides' values were calculated beforehand in our DFT code, with the same PAW files. A threshold shift is the vacuum step of a blank, which is the same stack with a layer of HfO₂, less this stack's. The learned potential is poor for open 4f shells, so it melted Y in place of Dy, and only the DFT relaxation tells the two apart. There Dy is trivalent, with its 4f electrons held in the core, so their levels are left out of the gap.", "check_against_measurements": "This method missed its check: for six elements, differences between mean shifts were 0.32 V off, where 0.25 was allowed and predicting no change gives 0.44. That supports a large change's direction, and not its size. The other quantities are unchecked. Measured with Dy alone, in other stacks: about −0.25 V from a 1 nm cap, of which an unknown share reached the interface (Van Elshocht et al., Journal of Vacuum Science and Technology B 27, 209, 2009).", "limits": "There is no silicon channel, gate metal or fixed charge, and the layer was put at the interface by hand. The potentials have no explicit long-range electrostatics. PET-MAD's energies favour large dipoles more than r²SCAN's do, so it probably exaggerates differences between layers. The slab's free faces can set its gap. The melt's height is fixed by an assumed volume for each oxide, which the added thickness mostly repeats.", "note": "This is one small glass. Its step scatters from glass to glass by 0.6 to 1.2 V, depending on the layer, so only the mean of many is a prediction. A state's shares are as our DFT code divides it among the atoms, and another division would give other shares.", "caution": "Some of these results are doubtful; see the notes after them.", "zero_of_the_shifts": "The blank only adds HfO₂ to HfO₂, which should shift nothing, yet its vacuum step lies 0.26 ± 0.05 V from that of the stack with no layer, for an unknown cause. So the zero of these shifts is unsure by about that much, and those from the blank were mostly more negative than the measured ones.", "threshold_shift_of_all_cells_V": {"mean": -0.403, "standard_error": 0.076, "cells": 128, "mean_from_the_stack_with_no_layer": -0.138}, "r2SCAN": {"vacuum_step_hafnia_less_silica_eV": -2.811, "slab_gap_eV": 3.419, "highest_filled_state_shares": {"O": 0.95, "Si": 0.03, "Hf": 0.0, "Dy": 0.01, "La": 0.0}, "lowest_empty_state_shares": {"O": 0.39, "Si": 0.0, "Hf": 0.61, "Dy": 0.0, "La": 0.0}, "threshold_shift_V": 1.812, "largest_force_left_eV_per_angstrom": 0.098, "dopants": {"Dy": {"effective_coordination_number": 5.09, "oxygen_bond_angstrom": 2.249, "share_of_its_oxygens_on_Si": 0.48, "share_of_its_oxygens_on_Hf": 0.6}, "La": {"effective_coordination_number": 6.65, "oxygen_bond_angstrom": 2.488, "share_of_its_oxygens_on_Si": 0.47, "share_of_its_oxygens_on_Hf": 0.6}}, "Si_O_Si_bridges": 41, "oxygens_on_one_Si": 14, "O_O_bonds": 0}, "structure_from_the_learned_potentials": {"cell_angstrom": [10.5, 10.5, 29.0], "elements": "O O Si Si Si Si O Si O O O Si O O O O O O O O Si Si Si Si O O O O O O O Si O O O O O O Si O Si O O O Si Si Si Si O O Si Si Si O O O Si O O O O O O Si Si Si O O O O O O Hf O O O Hf O Hf O O Hf Hf O Hf O O O O Hf O Hf Hf O O O O O O O O O O O O O O O O Hf O O Hf Hf O Hf O O O O Hf Hf Hf O Hf Hf Hf Hf O O O O O O Hf O O O O Hf Hf O O Hf O O Dy O Dy O O O La Dy O Dy La O Dy O O Dy O O", "tags": "01000011111001110101001001000010001001101101101111101111101100010011000011211122222122212221112211222121211111121222211212121221121122211211212111111111111111111111", "positions_angstrom": [[1.488, 1.186, 6.806], [2.919, 0.582, 12.53], [5.208, 3.607, 6.15], [2.001, 6.512, 8.371], [0.108, 1.765, 7.501], [2.524, 10.424, 6.58], [9.74, 1.156, 11.718], [8.115, 0.953, 11.918], [4.222, 2.815, 11.979], [5.361, 1.757, 13.982], [9.498, 3.397, 10.867], [10.142, 4.735, 7.801], [2.964, 9.984, 8.099], [9.518, 8.57, 10.364], [4.661, 9.404, 9.855], [5.653, 9.416, 12.293], [0.076, 7.246, 5.007], [0.353, 9.201, 12.676], [6.92, 10.474, 6.019], [2.925, 1.07, 15.781], [5.449, 0.636, 6.353], [6.545, 5.991, 6.292], [3.665, 6.226, 10.762], [3.738, 6.014, 6.015], [5.057, 3.62, 7.767], [6.788, 3.95, 9.764], [7.717, 6.801, 5.536], [5.443, 2.107, 5.674], [2.614, 6.814, 5.183], [1.752, 9.341, 5.649], [2.523, 6.95, 9.831], [5.653, 4.68, 8.83], [9.348, 0.839, 6.992], [1.266, 7.563, 7.375], [6.93, 8.165, 10.267], [9.539, 5.99, 6.98], [3.376, 6.123, 7.6], [8.787, 7.774, 12.839], [8.299, 4.361, 10.299], [9.103, 8.836, 6.122], [4.33, 1.229, 16.605], [0.145, 1.712, 9.135], [10.342, 3.314, 7.02], [7.942, 0.25, 13.369], [5.741, 2.754, 12.767], [9.23, 7.217, 5.936], [3.078, 1.732, 11.424], [5.522, 8.615, 10.95], [4.465, 5.131, 9.868], [9.007, 4.717, 8.905], [0.037, 2.175, 10.716], [4.172, 0.146, 8.978], [1.455, 6.113, 12.894], [1.578, 2.42, 11.216], [8.087, 5.418, 11.472], [0.435, 0.375, 15.125], [10.044, 8.043, 11.839], [7.96, 9.428, 8.216], [3.621, 1.31, 9.942], [7.751, 0.096, 10.582], [6.523, 4.466, 5.724], [3.907, 4.44, 5.588], [3.986, 0.092, 5.833], [8.094, 9.196, 9.826], [1.427, 7.761, 5.758], [8.323, 10.082, 6.79], [5.898, 4.27, 13.368], [2.883, 5.756, 12.125], [5.176, 6.732, 5.825], [1.083, 5.178, 8.411], [6.45, 5.825, 7.943], [5.37, 0.556, 7.972], [5.744, 9.796, 18.47], [4.077, 3.492, 19.251], [7.505, 4.21, 22.171], [1.184, 4.688, 13.68], [3.792, 1.679, 19.897], [1.925, 3.626, 16.463], [7.506, 7.991, 23.55], [0.511, 6.744, 21.968], [4.006, 4.216, 22.18], [5.756, 5.327, 22.454], [4.004, 7.994, 23.556], [9.914, 2.987, 16.765], [5.756, 0.082, 22.462], [0.506, 4.215, 22.18], [9.256, 1.445, 23.942], [5.538, 0.135, 16.434], [2.255, 1.45, 23.95], [4.005, 2.746, 23.574], [5.756, 1.447, 23.94], [4.09, 7.211, 19.749], [7.491, 6.97, 19.817], [2.093, 5.287, 20.29], [2.256, 9.142, 23.987], [2.256, 3.894, 23.993], [2.27, 0.423, 20.407], [7.307, 8.385, 18.116], [9.252, 3.89, 23.992], [0.509, 9.469, 22.17], [3.998, 1.497, 21.987], [5.755, 8.4, 20.072], [2.254, 6.7, 23.933], [7.593, 0.36, 18.335], [7.504, 1.492, 21.985], [7.233, 3.179, 18.845], [9.462, 8.559, 16.561], [9.515, 2.658, 19.946], [3.926, 8.739, 14.877], [0.885, 1.711, 16.556], [1.344, 7.181, 14.145], [3.994, 6.745, 21.97], [7.818, 7.214, 16.379], [0.508, 7.992, 23.555], [5.758, 9.138, 23.982], [2.256, 0.088, 22.468], [7.506, 9.465, 22.164], [5.92, 6.381, 16.061], [0.214, 0.384, 18.045], [4.004, 9.469, 22.17], [2.386, 4.401, 18.411], [0.506, 2.745, 23.574], [9.157, 9.534, 18.278], [9.257, 6.695, 23.922], [0.485, 1.28, 19.889], [9.256, 5.326, 22.454], [2.255, 5.332, 22.459], [4.163, 7.278, 16.18], [5.817, 5.793, 20.151], [5.759, 3.892, 23.993], [1.729, 2.495, 18.87], [5.697, 0.698, 20.185], [5.754, 6.698, 23.92], [0.507, 1.497, 21.987], [7.506, 2.743, 23.57], [2.208, 7.913, 19.802], [9.216, 5.619, 20.332], [9.254, 9.135, 23.98], [4.375, 8.371, 17.929], [7.71, 1.626, 19.897], [9.257, 0.082, 22.463], [0.63, 5.596, 18.098], [7.504, 6.739, 21.966], [0.612, 6.772, 19.869], [7.261, 8.472, 14.957], [3.086, 5.758, 15.581], [9.224, 4.199, 18.456], [3.781, 5.923, 18.146], [5.853, 10.095, 14.228], [4.734, 2.799, 16.51], [4.062, 0.728, 18.187], [7.768, 5.868, 18.083], [5.735, 4.494, 17.802], [2.11, 9.793, 13.985], [0.446, 6.676, 11.732], [9.306, 9.402, 14.348], [3.494, 3.703, 14.522], [9.259, 0.141, 20.313], [0.66, 5.52, 15.598], [7.063, 2.226, 11.946], [4.783, 7.222, 11.333], [7.467, 6.038, 13.304], [8.86, 5.932, 15.25], [9.499, 8.032, 19.53]]}, "structure_after_r2SCAN": {"cell_angstrom": [10.5, 10.5, 29.0], "elements": "O O Si Si Si Si O Si O O O Si O O O O O O O O Si Si Si Si O O O O O O O Si O O O O O O Si O Si O O O Si Si Si Si O O Si Si Si O O O Si O O O O O O Si Si Si O O O O O O Hf O O O Hf O Hf O O Hf Hf O Hf O O O O Hf O Hf Hf O O O O O O O O O O O O O O O O Hf O O Hf Hf O Hf O O O O Hf Hf Hf O Hf Hf Hf Hf O O O O O O Hf O O O O Hf Hf O O Hf O O Dy O Dy O O O La Dy O Dy La O Dy O O Dy O O", "tags": "01000011111001110101001001000010001001101101101111101111101100010011000011211122222122212221112211222121211111121222211212121221121122211211212111111111111111111111", "positions_angstrom": [[1.488, 1.186, 6.806], [2.917, 0.653, 12.455], [5.208, 3.607, 6.15], [2.001, 6.512, 8.371], [0.108, 1.765, 7.501], [2.524, 10.424, 6.58], [9.76, 1.152, 11.713], [8.135, 0.928, 11.889], [4.228, 2.849, 11.88], [5.351, 1.744, 13.868], [9.478, 3.391, 10.865], [10.142, 4.735, 7.801], [2.964, 9.984, 8.099], [9.545, 8.5, 10.237], [4.63, 9.37, 9.826], [5.659, 9.4, 12.194], [0.076, 7.246, 5.007], [0.396, 9.094, 12.539], [6.92, 10.474, 6.019], [2.78, 0.985, 15.567], [5.449, 0.636, 6.353], [6.545, 5.991, 6.292], [3.654, 6.197, 10.752], [3.738, 6.014, 6.015], [5.057, 3.62, 7.767], [6.777, 3.926, 9.755], [7.717, 6.801, 5.536], [5.443, 2.107, 5.674], [2.614, 6.814, 5.183], [1.752, 9.341, 5.649], [2.534, 6.955, 9.833], [5.653, 4.68, 8.83], [9.348, 0.839, 6.992], [1.266, 7.563, 7.375], [6.93, 8.118, 10.221], [9.539, 5.99, 6.98], [3.376, 6.123, 7.6], [8.778, 7.745, 12.669], [8.287, 4.348, 10.276], [9.103, 8.836, 6.122], [4.168, 1.154, 16.403], [0.138, 1.701, 9.134], [10.342, 3.314, 7.02], [7.933, 0.219, 13.336], [5.752, 2.753, 12.674], [9.23, 7.217, 5.936], [3.068, 1.786, 11.334], [5.517, 8.568, 10.877], [4.457, 5.108, 9.869], [9.0, 4.7, 8.893], [0.028, 2.185, 10.696], [4.172, 0.146, 8.978], [1.347, 5.979, 12.778], [1.578, 2.475, 11.164], [8.061, 5.422, 11.422], [0.318, 0.346, 14.914], [10.061, 7.957, 11.695], [7.96, 9.428, 8.216], [3.623, 1.34, 9.888], [7.792, 0.035, 10.581], [6.523, 4.466, 5.724], [3.907, 4.44, 5.588], [3.986, 0.092, 5.833], [8.108, 9.149, 9.792], [1.427, 7.761, 5.758], [8.323, 10.082, 6.79], [5.868, 4.272, 13.257], [2.854, 5.714, 12.11], [5.176, 6.732, 5.825], [1.083, 5.178, 8.411], [6.45, 5.825, 7.943], [5.37, 0.556, 7.972], [5.556, 9.724, 18.267], [3.901, 3.432, 19.017], [7.313, 4.139, 21.918], [1.079, 4.506, 13.472], [3.583, 1.624, 19.65], [1.817, 3.541, 16.263], [7.314, 7.92, 23.297], [0.318, 6.673, 21.716], [3.813, 4.145, 21.928], [5.564, 5.256, 22.201], [3.811, 7.923, 23.303], [9.817, 3.017, 16.473], [5.564, 0.012, 22.21], [0.313, 4.144, 21.927], [9.063, 1.374, 23.69], [5.374, 0.055, 16.265], [2.062, 1.379, 23.697], [3.813, 2.675, 23.321], [5.563, 1.376, 23.688], [3.9, 7.138, 19.505], [7.306, 6.899, 19.578], [1.898, 5.208, 20.058], [2.063, 9.071, 23.734], [2.063, 3.824, 23.74], [2.07, 0.348, 20.168], [7.133, 8.322, 17.911], [9.06, 3.819, 23.739], [0.316, 9.398, 21.918], [3.806, 1.426, 21.734], [5.571, 8.327, 19.867], [2.062, 6.629, 23.681], [7.412, 0.296, 18.092], [7.312, 1.421, 21.732], [7.064, 3.107, 18.574], [9.316, 8.488, 16.378], [9.328, 2.581, 19.678], [3.818, 8.69, 14.673], [0.738, 1.664, 16.324], [1.086, 6.967, 14.071], [3.801, 6.674, 21.717], [7.677, 7.146, 16.174], [0.315, 7.921, 23.302], [5.565, 9.067, 23.729], [2.063, 0.017, 22.215], [7.313, 9.394, 21.911], [5.753, 6.378, 15.879], [0.002, 0.348, 17.789], [3.812, 9.398, 21.918], [2.215, 4.334, 18.168], [0.313, 2.674, 23.322], [8.971, 9.468, 18.068], [9.064, 6.624, 23.669], [0.297, 1.207, 19.634], [9.063, 5.255, 22.201], [2.063, 5.261, 22.206], [3.974, 7.215, 15.955], [5.625, 5.722, 19.9], [5.566, 3.821, 23.74], [1.562, 2.432, 18.667], [5.508, 0.628, 19.949], [5.561, 6.627, 23.668], [0.315, 1.426, 21.735], [7.313, 2.672, 23.318], [2.016, 7.833, 19.568], [9.036, 5.535, 20.092], [9.062, 9.064, 23.727], [4.183, 8.307, 17.728], [7.516, 1.564, 19.637], [9.065, 0.011, 22.21], [0.453, 5.525, 17.853], [7.312, 6.668, 21.714], [0.425, 6.693, 19.616], [7.176, 8.348, 14.697], [3.003, 5.647, 15.321], [9.044, 4.134, 18.208], [3.583, 5.864, 17.903], [5.837, 10.083, 14.099], [4.585, 2.71, 16.33], [3.85, 0.651, 17.969], [7.6, 5.798, 17.866], [5.551, 4.443, 17.551], [2.068, 9.843, 13.831], [0.415, 6.563, 11.573], [9.288, 9.279, 14.189], [3.389, 3.664, 14.266], [9.071, 0.07, 20.069], [0.401, 5.276, 15.386], [7.078, 2.197, 11.885], [4.801, 7.172, 11.332], [7.253, 6.157, 13.13], [8.674, 5.837, 15.064], [9.318, 7.962, 19.319]]}, "notes_on_the_results": {"known_limit": "Where our DFT code holds a lanthanide's 4f shell in the core, it uses pslibrary's PAW files with an added f projector. That projector was set by agreement with VASP, so a repeat in VASP isn't wholly independent. "}, "run_times": ["melt and quench of 2 cells with the learned potential PET-MAD, 64 runs (164 atoms): 2,496 to 7,906 s each on 4 vCPUs (AMD EPYC, Intel Xeon).", "r²SCAN relaxation in our DFT code, 128 runs (164 atoms): 144 to 1,318 s each on 16 vCPUs (AMD EPYC, Intel Xeon).", "HSE06 single point in our DFT code, 4 runs (164 atoms): 440 to 667 s each on 16 vCPUs (AMD EPYC)."]}